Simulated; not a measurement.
{"formula": "ZrTe5", "space_group": "Cmcm", "property": "band gap", "method": {"name": "HSE06, without phonons or spin–orbit coupling, but for the values that name the coupling", "program": "dft", "known_error": "In our tests HSE06 closed several narrow gaps, of up to 0.3 eV, and an optical one of 0.75 eV. A zero can also be false where the real crystal has a lower symmetry."}, "notes": ["The calculation keeps the crystal's symmetry, so it could miss a gap that needs orbitals or charges to order, or atoms to pair."], "caution": "The crystal's structure or ground state is in some doubt; see the notes after the results.", "structure": {"cell": {"a": 4.022, "b": 14.792, "c": 13.675}, "sites": [["Zr", "4c", 0, 0.1821, 0.25], ["Te", "4c", 0, 0.8324, 0.25], ["Te", "8f", 0, 0.2888, 0.0656], ["Te", "8f", 0, 0.4319, 0.6493]], "relaxed_in": "r²SCAN+rVV10", "starting_structure": "a calculated one from the Materials Project"}, "values": {"band_gap_eV": 0.0, "band_gap_with_spin_orbit_eV": 0.0}, "measured": ["Measured: band gap 0.01 eV (single crystal, approximate, chemical vapour transport grown, resistivity peak at 145 K).", "Measured: band gap 0.01 eV (orthorhombic Cmcm, single crystal, 2 K, magneto-optical transmission)."], "ground_state": {"method": "r²SCAN+rVV10", "program": "dft", "energy_above_hull_meV_per_atom": 0, "band_gap_eV": 0.0, "band_gap_with_spin_orbit_eV": 0.0, "magnetic_order": "none"}, "notes_on_the_results": {"notes": ["The bands touch, cross or nearly do, so any gap is under 0.05 eV.", "The band edges aren't followed once the gap has closed, so how far the bands overlap or have crossed is unknown.", "When HSE06 is made self-consistent with spin–orbit coupling, any gap is still under 0.05 eV.", "The remaining notes are on the crystal's structure and ground state.", "The ground state's bands, in r²SCAN+rVV10, touch or overlap only slightly, and that functional can close a real gap."]}, "run_times": {"this_property": ["HSE06 single point with band energies (12 atoms, 40 k-points, bands at 5 k-points): 75 s on 32 vCPUs (AMD EPYC).", "HSE06+SOC single point with band energies (12 atoms, 40 k-points, bands at 1 k-point): 32 min on 16 vCPUs (AMD EPYC).", "Together these used 9.1 vCPU-hours."]}}